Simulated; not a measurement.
{"formula": "RuAl", "space_group": "Pm-3m", "property": "dilute substitutional solute", "of": {"solute": "Hf"}, "method": {"name": "r²SCAN supercell, relaxed in a fixed cell and corrected for its strain", "program": "dft", "known_error": "In pure non-magnetic metals, plain r²SCAN missed 22 measured heats of solution by 0.13 eV on average and up to 0.5, 32 changes of volume by 0.6 Å³ and up to 3.8, with transition metals' the worst, and 18 bindings with a vacancy by 0.07 eV and up to 0.2, and all three heats at saturation were 0.3 to 0.7 eV too high; no compound was checked."}, "notes": ["One atom of Hf took the place of one of Al or Ru in a supercell of 64 atoms that repeats every 10.3 Å, and the atoms were relaxed in the fixed cell. Each of two unlike sites was calculated.", "No site between the atoms was calculated. Each relaxation kept its starting symmetry, so a lower form with less would have been missed. Zero-point motion and the entropy of vibrations are left out.", "In a compound the vacancy that binds most strongly may be a rare one, and the commonest may bind much less, or be repelled."], "structure": {"cell": {"a": 2.982}, "sites": [["Ru", "1a", 0, 0, 0], ["Al", "1b", 0.5, 0.5, 0.5]], "relaxed_in": "r²SCAN", "starting_structure": "a measured one from the Crystallography Open Database"}, "values": {"replaces": "Al", "heat_of_solution_from_its_element_eV": -1.75, "chemical_potential_of_the_replaced_atom_for_that_heat_from_its_element_eV": -1.42, "heat_of_solution_at_saturation_eV": 0.06, "change_of_volume_Å3_per_solute_atom": 7.9, "strongest_binding_with_a_neighbouring_vacancy_eV": 0.0, "that_vacancy_is_of": "Ru"}, "ground_state": {"method": "r²SCAN", "program": "dft", "energy_above_hull_meV_per_atom": 0, "magnetic_order": "none"}, "notes_on_the_results": {"notes": ["Its heat of solution on Al is −1.75 eV, counted from hcp Hf (space group P6_3/mmc), so dissolving it gives off heat. That is for the growth of the host that favours the solute most, with a chemical potential, counted from the element at 0 K, of −1.42 eV for Al, in equilibrium with elemental Ru. It would be 0.11 eV on Ru, in the growth that favours each. At saturation the heat on Al is 0.06 eV, with chemical potentials, counted from the elements at 0 K, of −1.37 eV for Hf and −0.98 eV for Al, in equilibrium with solid HfRu₆Al₅ from Alexandria. The higher that is, the less dissolves.", "Relaxing moves the nearest atoms: 8 Ru by 0.07 Å outwards on average; 6 Al by 0.01 Å outwards on average. By the cell's stress and the host's bulk modulus, each atom of Hf would swell the crystal by 7.9 Å³, or 59% of a mean atom's volume. For the fixed cell's strain, 0.03 eV has been taken off its energy there. No moment was put on the solute.", "Its binding energy with a vacancy of Ru at 2.58 Å is 0.00 eV, which is too little to tell from none. There the Hf moves 0.10 Å towards the empty site. With other neighbours it is −0.16 eV for Al at 2.98 Å. Each is counted from the solute and the vacancy in cells of their own, with every cell corrected for its strain."]}, "run_times": {"this_property": ["Choice of a supercell: 3 s on 16 vCPUs (AMD EPYC).", "r²SCAN single point, 3 runs (2 atoms, 6,912 k-points): 5 to 6 s each on 4 vCPUs (AMD EPYC), summing to 16 s.", "r²SCAN single point, 12 runs: from 21 s (63 atoms, 3×3×3 k-mesh, spin-polarised) to 4.8 min (63 atoms, 6×6×6 k-mesh, spin-polarised) on 16 vCPUs (AMD EPYC), summing to 14 min.", "r²SCAN relaxation in a fixed cell, 14 runs (3×3×3 k-mesh): from 14 s (63 atoms, 4 steps) to 1.8 min (63 atoms, spin-polarised, 5 steps) on 16 vCPUs, summing to 7.1 min.", "Together these used 5.5 vCPU-hours.", "Its runs, timed or not, include those on the perfect crystal, but not any shared ones behind its elements' energies and its competing phases."]}}